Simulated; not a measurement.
{"formula": "C13H13BrN2O4", "space_group": "P-1", "property": "orbital make-up of the electronic states", "method": {"name": "r²SCAN+rVV10, with Löwdin's projections of the states", "program": "our DFT code", "known_error": "In our tests on 61 crystals, our DFT code and VASP agreed within 0.05 eV on a centre and 1 point on a share nine times in ten, but another choice of orbitals often changes a share by 10 to 60% of itself, and typically moves a centre by 0.1 eV, or by 0.3 for an early metal's d and 0.7 for a metal's p."}, "notes": ["Our DFT code projects the states on free atoms' orbitals, made orthogonal by Löwdin's method, and our own script averages over energy, so counts and shares are approximate.", "A shell's centre is the mean energy of the middle 80% of its filled states, over all its element's atoms, and its marks are the means around their 10% and 90% points. Its count includes its share of the bonds, so a formally empty shell has one too.", "What a shell has below the lowest energy that is counted, as in the 2s bands of N, O and F, is left out, so its count can be short.", "Energies are from the valence-band top, and states are counted down to −12 eV. A shell may have gaps between its marks, so its centre is a mean and needn't be a level. Weight in a distant band can pull a mark far out, and the centre too.", "The shares of the highest filled and the lowest empty state are means over any states that are degenerate with them. Those within 0.3 eV can differ, since a flatter band nearby can outweigh that state.", "The rest of the states lies in shells that aren't named, such as most elements' outer s, or in no orbital, as between the atoms.", "These states are calculated without spin–orbit coupling, which would split Br 4p.", "The remaining notes are on the crystal's structure and ground state.", "In a crystal of molecules, the gap in r²SCAN+rVV10 was typically 35 to 45% narrower than by G₀W₀ in our tests."], "structure": {"cell": {"a": 8.475, "b": 9.09, "c": 9.323, "alpha": 79.12, "beta": 64.31, "gamma": 77.49}, "sites": [["C", "2i", 0.0281, 0.2192, 0.192], ["C", "2i", 0.1292, 0.3181, 0.8959], ["C", "2i", 0.1378, 0.3135, 0.0427], ["C", "2i", 0.1482, 0.1069, 0.2573], ["C", "2i", 0.17, 0.1217, 0.3884], ["C", "2i", 0.2227, 0.4129, 0.7646], ["C", "2i", 0.2467, 0.4015, 0.0557], ["C", "2i", 0.247, 0.973, 0.1733], ["C", "2i", 0.298, 0.0183, 0.4459], ["C", "2i", 0.3261, 0.5014, 0.7823], ["C", "2i", 0.3421, 0.4952, 0.9255], ["C", "2i", 0.3944, 0.8746, 0.209], ["C", "2i", 0.4552, 0.9491, 0.3051], ["H", "2i", 0.0168, 0.944, 0.8824], ["H", "2i", 0.0545, 0.7033, 0.7178], ["H", "2i", 0.0477, 0.2487, 0.8835], ["H", "2i", 0.2167, 0.418, 0.6501], ["H", "2i", 0.2267, 0.8043, 0.9358], ["H", "2i", 0.2307, 0.9299, 0.5357], ["H", "2i", 0.2556, 0.3973, 0.1691], ["H", "2i", 0.3425, 0.0816, 0.506], ["H", "2i", 0.3481, 0.7676, 0.274], ["H", "2i", 0.4232, 0.5668, 0.9342], ["H", "2i", 0.459, 0.1354, 0.6506], ["H", "2i", 0.5031, 0.8446, 0.0957], ["H", "2i", 0.469, 0.9614, 0.7713], ["O", "2i", 0.0911, 0.8524, 0.8316], ["O", "2i", 0.2843, 0.8099, 0.006], ["O", "2i", 0.3708, 0.6368, 0.5365], ["O", "2i", 0.4705, 0.3326, 0.3444], ["N", "2i", 0.1921, 0.9421, 0.0746], ["N", "2i", 0.4158, 0.6086, 0.6489], ["Br", "2i", 0.0328, 0.2826, 0.5169]], "relaxed_in": "r²SCAN+rVV10", "starting_structure": "a measured one from the Crystallography Open Database"}, "values": {"filled_shells": {"C 2p": {"electrons_per_atom": 2.8, "centre_eV": -4.9, "lower_mark_eV": -9.3, "upper_mark_eV": -1.4}, "H 1s": {"electrons_per_atom": 0.6, "centre_eV": -5.5, "lower_mark_eV": -9.9, "upper_mark_eV": -2.4}, "O 2p": {"electrons_per_atom": 4.5, "centre_eV": -4.13, "lower_mark_eV": -8.6, "upper_mark_eV": -1.4}, "N 2p": {"electrons_per_atom": 2.6, "centre_eV": -5.8, "lower_mark_eV": -8.9, "upper_mark_eV": -0.8}, "Br 4p": {"electrons_per_atom": 5.0, "centre_eV": -2.49, "lower_mark_eV": -5.7, "upper_mark_eV": -1.0}}, "shares_within_0.3_eV_of_the_valence_band_top_percent": {"C 2p": 41, "O 2p": 24, "N 2p": 18, "Br 4p": 13, "H 1s": 3, "the rest": 1}, "shares_within_0.3_eV_of_the_conduction_band_bottom_percent": {"O 2p": 41, "C 2p": 28, "N 2p": 26, "H 1s": 1, "the rest": 3}, "shares_of_the_highest_filled_state_percent": {"C 2p": 39, "O 2p": 24, "N 2p": 20, "Br 4p": 13, "H 1s": 3, "the rest": 1}, "shares_of_the_lowest_empty_state_percent": {"O 2p": 42, "C 2p": 28, "N 2p": 26, "H 1s": 1, "the rest": 3}}, "ground_state": {"method": "r²SCAN+rVV10", "program": "our DFT code", "energy_above_hull_meV_per_atom": 396, "magnetic_order": "none"}, "notes_on_the_results": {"notes": ["The remaining notes are on the crystal's structure and ground state.", "Its volume ends 6% smaller than in the measured structure from which it began. The calculation leaves out thermal and zero-point expansion."]}, "run_times": {"this_property": ["Our DFT code, r²SCAN+rVV10 single point with density of states (66 atoms, 36 k-points, 392-point k-mesh for the density of states): 5.1 min on 16 vCPUs (Intel Xeon)."]}}